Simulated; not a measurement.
{"formula": "NpSi2", "space_group": "I4_1/amd", "property": "optical response and colour of a metal", "method": {"name": "r²SCAN", "program": "dft", "known_error": "In our tests on 21 metals, its reflectance near 633 nm missed the measured one by 4 percentage points in the median, but by 19 to 28 in copper, TiN and AuAl₂, and in an earlier test by 38 in VN."}, "notes": ["The spectrum is that of independent particles, without local fields or spin–orbit coupling. The free electrons' damping isn't calculated, but taken as 0.1 eV. The transitions between bands are smeared by 0.1 eV, and their lifetimes, which would smooth peaks and dips, are left out.", "A reflectance is a flat surface's at normal incidence, and the colour is that of its mirror reflection in daylight. They and ε are means over polarisations. The film is free-standing and has that mean ε, and the sunlight is AM1.5G. The sphere is far smaller than the wavelength, and a value for a range is a mean over photon energy.", "The lowest plasmon is taken as the first energy at which ε₁ rises through zero with an ε₂ under 2, or under 5 if that zero is sharp. The strongest peak of energy loss can lie far higher. Over 8 eV ε₁ often grazes zero, so the plasmon can be many eV wide, and another zero could have counted. Its energy hasn't been tested against measurement.", "The remaining notes are on the crystal's structure and ground state.", "A partly filled 5f shell has several states in r²SCAN, and a calculation can end in one that is up to 0.1 eV per atom above the lowest, with another gap and another ranking of the magnetic orders. In our tests, r²SCAN's volumes for metals with moments on uranium, plutonium or americium ran from 6% too small to 15% too large.", "The ground state's moments on neptunium are the spins alone, without the orbital moments that spin–orbit coupling brings. The real moments on neptunium, and their order, may be quite different, and in many such metals they vanish.", "DFT can miss strong correlation in the 5f bands of neptunium, so the real states at the Fermi level may be quite different.", "r²SCAN can give a metal moments that are too large, or that the real one lacks, and can choose the wrong order."], "caution": "Some of these results are doubtful; see the notes after them.", "values": {"unscreened_plasma_energy_of_free_electrons_eV": 2.92, "polarisation_of_plasmon_and_onset": "along c", "lowest_plasmon_eV": 16.26, "interband_onset_eV": null, "reflectance_percent": {"450 nm": 52, "550 nm": 53, "633 nm": 57, "650 nm": 57}, "permittivity_at_633_nm": {"ε1": -2.4, "ε2": 21}, "interband_ε2": {"0.5 eV": 94, "0.75 eV": 54, "1 eV": 38, "1.25 eV": 35, "1.5 eV": 31, "2 eV": 21, "3 eV": 15, "5 eV": 11}, "plasmonic_quality_−ε1/ε2_at_633_nm": 0.11, "colour_CIELAB": {"L*": 78, "a*": 2, "b*": 2, "C*": 3}, "sunlight_absorbed_by_an_opaque_piece_percent": 41, "daylight_through_a_10_nm_film_percent": 24, "width_of_hyperbolic_range_eV": null, "absorption_of_a_small_sphere_in_water_um2_per_um3": {"400 to 700 nm": 15, "700 to 1350 nm": 4.5}, "mean_interband_ε2_from_800_to_2500_nm": 46}, "structure": {"origin_choice": 2, "cell": {"a": 4.01, "c": 14.166}, "sites": [["Np", "4a", 0, 0.75, 0.125], ["Si", "8e", 0, 0.25, 0.2919]], "relaxed_in": "r²SCAN", "starting_structure": "a calculated one from the Materials Project"}, "ground_state": {"method": "r²SCAN", "program": "dft", "energy_above_hull_meV_per_atom": 0, "magnetic_order": "antiferromagnetic"}, "notes_on_the_results": {"notes": ["The free electrons' plasma energy is 2.92 eV (2.8 across c and 3.2 along c). The plasmon is given for light polarised along c, where the crystal conducts best. That polarisation's ε₁ first rises through zero at 3.59 eV, but with an ε₂ of 11 that is too damped to count as a plasmon. The lowest zero that is sharp, or has little loss, is the plasmon at 16.26 eV.", "For light polarised along c, the ε₂ of the transitions between bands is already over 1 at 0.3 eV, the lowest energy that is looked at, so no onset is given. A clear window, in which it stays under 1 just above the plasmon, is looked for only where the plasmon lies under 5 eV.", "At 633 nm, by axis, ε is −0.52 + 21i across c and −6.1 + 22i along c. Depending on the polarisation, the reflectance runs from 54 to 61%, a contrast of 7 points.", "The absorption of a small sphere of it in water has no strong, clear peak between 0.5 and 5 eV, but rises to 46 μm² per μm³ by 5 eV. The sphere's plasmon needs ε₁ near −3.5 and a small ε₂.", "From 1.65 eV to 4.70 eV, ε₁ is negative for one polarisation and positive for another, and that is the widest of several such stretches. But to count as hyperbolic it has to be larger in size than ε₂ in both, and no such range is 0.05 eV wide. Within that stretch it comes nearest at 2.36 eV, where ε is 1.4 + 17i across c and −2.3 + 18i along c.", "These are the figures of the magnetic order that is given, and can change much with that order. The plasma energy and colour can be far off if the moments are false. Correlation, which makes the electrons of a narrow f band heavier, is left out, so the real plasma energies are probably lower. Its magnetic order, with its orbitals, has less symmetry than the structure, and so adds to any difference between polarisations. Domains, or warmth, would average that part out. r²SCAN misplaces the f levels of Np, so the transitions from or to them are unreliable.", "The order of its spins splits polarisations that the structure makes alike, so its contrast between polarisations and any hyperbolic range may owe something to that order, and aren't given as values.", "The remaining notes are on the crystal's structure and ground state.", "In its magnetic order, a distortion strains the crystal by up to 0.4% and shifts atoms by up to 0.06 Å, which is averaged out in the structure that is given."]}, "run_times": {"this_property": ["r²SCAN single point with independent-particle optics (12 atoms, 420 k-points, 115 empty bands, spin-polarised): 53 min on 16 vCPUs (AMD EPYC)."]}}